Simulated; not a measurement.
{"formula": "Mo2O4(P2O7)", "space_group": "Pnma", "property": "relaxed structure and formation energy", "method": {"name": "r²SCAN", "program": "dft", "known_error": "On oxides and halides in our tests, it missed measured formation enthalpies by 0.07 eV per atom and volumes by 1% on average. Its competing phases and elements may have used any of our builds. Put on one zero, their energies agreed within 0.13 meV per atom in nine of ten, but about one magnetic run in fifty ended in another state."}, "notes": ["A learned potential took the relaxation's first steps, and DFT finished it. No distortion of lower symmetry was looked for, except any that an order of spins or orbitals brings, so the crystal may be unstable against one.", "The hull is built from a list of measured and predicted phases of these elements, in the same method. Most of those were relaxed by a learned potential and then loosely by DFT, which in a few left the potential's cell as it was.", "In our tests the cohesive energies of 22 transition metals missed by 0.4 eV per atom on average, and a compound carries its elements' errors in proportion.", "A label such as Mo1 counts that element's sites, in the structure's order.", "The formation energy is relative to bcc Mo, black P (measured enthalpies usually start from red P or else from white P, which lies higher) and O₂ molecules.", "A real form can lie above another if it is made at high pressure or temperature. DFT can also misrank two forms, as r²SCAN puts rutile above anatase, and hcp Co above bcc.", "The relaxed crystal is itself among the listed phases, one from the Materials Project.", "In a wide-gap oxide of Ti, V, Nb, Ta, Mo or W, the gap in r²SCAN is typically 0 to 15% below the measured edge of absorption, by our tests."], "values": {"formation_energy_eV_per_atom": -2.172, "energy_above_hull_meV_per_atom": 17, "cohesive_energy_eV_per_atom": 5.46, "band_gap_eV": 3.1, "gap_is_direct": false, "least_direct_gap_eV": 3.17, "density_g_per_cm3": 3.36, "volume_Å3_per_atom": 14.18, "magnetic_order": "none", "dimensions_of_bonding": 3, "is_polar": false, "nearest_neighbours_Å": {"P–O": 1.48, "Mo–O": 1.66}, "neighbours": {"Mo1": "6 O (2 at 1.67 to 1.73 and 4 at 1.98 to 2.22 Å, the nearest two 104° apart) [MoO₆ octahedron, uneven bonds, angles 78 to 104°]", "Mo2": "6 O (2 at 1.66 to 1.73, 3 at 1.96 to 2.11 and 1 at 2.46 Å, the nearest two 103° apart) [MoO₆ octahedron, uneven bonds, angles 76 to 103°]", "P1 and P2": "4 O at 1.48 to 1.58 Å", "O1 and O4": "1 Mo at 1.66 to 1.67 Å", "O2, O6, O8 and O9": "1 P at 1.48 to 1.52 Å and 1 Mo at 1.96 to 2.19 Å (P–O–Mo 142 to 176°)", "O3 and O5": "2 Mo (1 at 1.73 and 1 at 2.22 to 2.46 Å) (150 to 169° apart)", "O7": "2 P at 1.58 Å (145° apart)"}, "shortest_distances_of_other_pairs_Å": {"Mo–Mo": 3.82}, "lowest_mixture_of_other_formulas": [{"formula": "Mo4O4(PO4)5", "space_group": "C2/c", "share_of_atoms": 0.88, "formation_energy_eV_per_atom": -2.197, "structure_is_from": "the Materials Project"}, {"formula": "MoO3", "space_group": "P2_1/c", "share_of_atoms": 0.107, "formation_energy_eV_per_atom": -2.069, "structure_is_from": "the Materials Project"}, {"formula": "O2", "space_group": "C2/m", "share_of_atoms": 0.013, "formation_energy_eV_per_atom": -0.028, "structure_is_from": "the Materials Project"}], "energy_above_that_mixture_meV_per_atom": -17}, "measured": ["Measured at 423 K: a = 12.658 Å, b = 6.310 Å and c = 10.416 Å (Inorganic Chemistry, 2010; COD 4315009). That crystal was hot, and may have another form when cold. The relaxed one has no thermal expansion. The relaxed volume is 2.2% larger. In the measured cell, the relaxed fractional coordinates put every atom within 0.12 Å of its measured place.", "Measured: volume 13.79 Å³/atom (diffraction)."], "structure": {"cell": {"a": 12.681, "b": 6.315, "c": 10.621}, "sites": [["Mo", "4c", -0.0005, 0.25, 0.2231], ["Mo", "4c", 0.2498, 0.25, 0.4778], ["P", "4c", 0.0306, 0.25, 0.6883], ["P", "4c", 0.3436, 0.25, 0.9861], ["O", "4c", 0.046, 0.25, 0.0758], ["O", "4c", 0.107, 0.25, 0.5806], ["O", "4c", 0.112, 0.25, 0.3145], ["O", "4c", 0.3299, 0.25, 0.6019], ["O", "4c", 0.3363, 0.25, 0.3516], ["O", "4c", 0.4101, 0.25, 0.1006], ["O", "4c", 0.414, 0.25, 0.8633], ["O", "8d", 0.037, 0.0547, 0.7719], ["O", "8d", 0.2265, 0.5558, 0.4703]], "relaxed_in": "r²SCAN", "before_relaxation": {"source": "a measured one from the Crystallography Open Database", "space_group": "Pnma", "cell": {"a": 12.658, "b": 6.31, "c": 10.416}, "sites": [["Mo", "4c", 0.0021, 0.25, 0.2233], ["Mo", "4c", 0.2489, 0.25, 0.4848], ["P", "4c", 0.029, 0.25, 0.6911], ["P", "4c", 0.3425, 0.25, 0.9908], ["O", "4c", 0.0494, 0.25, 0.0751], ["O", "4c", 0.1062, 0.25, 0.5812], ["O", "4c", 0.1141, 0.25, 0.3119], ["O", "4c", 0.3285, 0.25, 0.613], ["O", "4c", 0.3369, 0.25, 0.3611], ["O", "4c", 0.4045, 0.25, 0.108], ["O", "4c", 0.4145, 0.25, 0.8709], ["O", "8d", 0.0307, 0.0556, 0.7742], ["O", "8d", 0.2259, 0.557, 0.4756]]}}, "notes_on_the_results": {"notes": ["Through its 6 O, each Mo shares corners with 2 Mo (Mo–O–Mo 150 to 169°) and 3 P. Through its 4 O, each P shares corners with 3 Mo and 1 P (P–O–P 145°).", "The crystal lies 17 meV per atom above another structure of this formula, one built by analogy with a form of W₂P₂O₁₁, in space group Pnma too but with its atoms arranged differently. That structure has a formation energy of −2.188 eV per atom and 13.3 Å³ per atom, and is listed with 60 atoms in its primitive cell. On its own mesh of k-points, that structure's gap is 2.1 eV in r²SCAN.", "The MoO₃ in the mixture lies 28 meV per atom below a measured form, which is in space group Pnma (COD 9014987).", "No moments survive from a start with parallel spins.", "The band gap is indirect, from Γ to the zone-boundary point k = (0, 0.5, 0.5). The least direct gap lies at a point near k = (0, 0.47, 0). Here k is in the reciprocal axes of the conventional cell."]}, "run_times": {"relaxation_and_ground_state": ["The learned potential PET-MAD, first guess at the structure, which DFT may not use (60 atoms): 31 s on 4 vCPUs (AMD EPYC).", "r²SCAN single point, 2 runs (60 atoms): 23 s (12 k-points, spin-polarised) and 29 s (54 k-points) on 16 vCPUs (AMD EPYC).", "r²SCAN relaxation (60 atoms, 12 k-points, 10 steps): 27 s on 16 vCPUs (AMD EPYC).", "r²SCAN single point with band energies, 3 runs (60 atoms, 12 k-points): from 23 s (bands at 7 k-points) to 32 s (bands at 39 k-points) on 16 vCPUs (AMD EPYC), summing to 80 s.", "Together these used 44 vCPU-minutes."]}}